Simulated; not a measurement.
{"formula": "Gd3ONSe2", "space_group": "C2/m", "property": "orbital make-up of the electronic states", "method": {"name": "r²SCAN, with Löwdin's projections of the states", "program": "our DFT code", "known_error": "In our tests on 61 crystals, our DFT code and VASP agreed within 0.05 eV on a centre and 1 point on a share nine times in ten, but another choice of orbitals often changes a share by 10 to 60% of itself, and typically moves a centre by 0.1 eV, or by 0.3 for an early metal's d and 0.7 for a metal's p."}, "notes": ["Our DFT code projects the states on free atoms' orbitals, made orthogonal by Löwdin's method, and our own script averages over energy, so counts and shares are approximate.", "A shell's centre is the mean energy of the middle 80% of its filled states, over all its element's atoms, and its marks are the means around their 10% and 90% points. Its count includes its share of the bonds, so a formally empty shell has one too.", "What a shell has below the lowest energy that is counted, as in the 2s bands of N, O and F, is left out, so its count can be short.", "r²SCAN puts Gd's filled 4f states about 3 eV too high, and its empty ones too low.", "Energies are from the valence-band top, and states are counted down to −12 eV. A shell may have gaps between its marks, so its centre is a mean and needn't be a level. Weight in a distant band can pull a mark far out, and the centre too.", "The shares of the highest filled and the lowest empty state are means over any states that are degenerate with them. Those within 0.3 eV can differ, since a flatter band nearby can outweigh that state.", "The rest of the states lies in shells that aren't named, such as most elements' outer s, or in no orbital, as between the atoms. Most metals' empty p shells aren't projected on, so their neighbours' counts and shares take in part of that weight.", "The d shell of Gd is wide enough to take in part of the neighbours' states, so its weight in the filled states can be too high.", "These states are calculated without spin–orbit coupling, which would split Gd 4f and Se 4p.", "The remaining notes are on the crystal's structure and ground state.", "The gap in r²SCAN is typically 20 to 30% too narrow, by our tests.", "r²SCAN can choose the wrong magnetic order, or give one to a crystal that really has none."], "caution": "The crystal's structure or ground state is in some doubt; see the notes after the results.", "values": {"filled_shells": {"Gd 5d": {"electrons_per_atom": 1.6, "centre_eV": -2.61, "lower_mark_eV": -9.4, "upper_mark_eV": -0.8}, "Gd 4f": {"electrons_per_atom": 7.1, "centre_eV": -3.53, "lower_mark_eV": -3.8, "upper_mark_eV": -3.0}, "O 2p": {"electrons_per_atom": 4.8, "centre_eV": -2.96, "lower_mark_eV": -3.9, "upper_mark_eV": -1.3}, "N 2p": {"electrons_per_atom": 4.0, "centre_eV": -1.07, "lower_mark_eV": -2.6, "upper_mark_eV": -0.3}, "Se 4p": {"electrons_per_atom": 4.7, "centre_eV": -1.72, "lower_mark_eV": -3.1, "upper_mark_eV": -0.4}}, "shares_within_0.3_eV_of_the_valence_band_top_percent": {"Se 4p": 50, "N 2p": 30, "Gd 5d": 8, "Gd 4f": 4, "O 2p": 4, "the rest": 3}, "shares_within_0.3_eV_of_the_conduction_band_bottom_percent": {"Gd 5d": 72, "Gd 4f": 11, "Se 4p": 7, "N 2p": 1, "O 2p": 1, "the rest": 7}, "shares_of_the_highest_filled_state_percent": {"Se 4p": 38, "N 2p": 33, "O 2p": 12, "Gd 5d": 8, "Gd 4f": 5, "the rest": 2}, "shares_of_the_lowest_empty_state_percent": {"Gd 5d": 75, "Gd 4f": 9, "Se 4p": 6, "N 2p": 2, "O 2p": 1, "the rest": 8}}, "structure": {"cell": {"a": 15.625, "b": 3.953, "c": 9.8, "beta": 97.49}, "sites": [["Gd", "4i", 0.0448, 0, 0.2611], ["Gd", "4i", 0.1963, 0, 0.6745], ["Gd", "4i", 0.3912, 0, 0.054], ["O", "4i", 0.4647, 0, 0.8608], ["N", "4i", 0.0972, 0, 0.8115], ["Se", "4i", 0.2124, 0, 0.1504], ["Se", "4i", 0.3714, 0, 0.5267]], "relaxed_in": "r²SCAN", "starting_structure": "a calculated one from the Materials Project"}, "ground_state": {"method": "r²SCAN", "program": "our DFT code", "energy_above_hull_meV_per_atom": 1, "magnetic_order": "antiferromagnetic", "kind_of_order_is_decided_in_this_method": false}, "notes_on_the_results": {"notes": ["The remaining notes are on the crystal's structure and ground state.", "The magnetic order is undecided, since the lowest states are too close to rank with confidence."]}, "run_times": {"this_property": ["Our DFT code, r²SCAN single point with density of states (28 atoms, 147 k-points, 675-point k-mesh for the density of states, spin-polarised): 6.4 min on 16 vCPUs (AMD EPYC)."]}}